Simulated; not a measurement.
{"material": "amorphous C₅₁H₄₉ at 2.168 g/cm³", "nominal_atomic_percent": {"C": 51.0, "H": 49.0}, "how_its_cells_were_made": "Learned potentials (NEPs) cooled 6 melts of about 151 atoms (starting temperature 4000 K) at 8.8 to 35 K/ps, at the stated density. Of several coolings of each, the amorphous one of lowest energy was annealed by the learned potential PET-MAD. The amorphous ones were 6 from NEP89. VASP, in r²SCAN+rVV10 without spin, then relaxed each glass's atoms at 0 K. Springs hindered gas molecules from forming while it was hot. The density is an input. So fast a quench leaves far more dangling bonds than a real film has, and the composition may really crystallise or unmix.", "cells": 6, "density": {"method": "It's an input.", "g_per_cm3": 2.17}, "pressure": {"method": "The static pressure at that density, in r²SCAN+rVV10 by our DFT code.", "known_error": "It was within 1.5 GPa of VASP's in 19 films. It depends on the quench, and isn't a prediction of a deposited film's stress.", "caution": "Some of these results are doubtful; see the notes after them.", "gpa": 24.1, "notes_on_the_results": {"caution": ["At this density the quenched network is strongly compressed, so the values below aren't those of a film that is free of stress."]}}, "thermal_conductivity": {"method": "Calculated by the harmonic theory of Allen and Feldman, in r²SCAN+rVV10 without spin, by our plane-wave PAW DFT code. That relaxed each cell's atoms again at its volume, to 0.003 eV/Å, and found its force constants by perturbation theory, at 500 eV and the k-point (¼, ¼, ¼). They were interpolated to 4×4×4 wavevectors, with the long-ranged forces of the Born charges. Those forces are left out in cells 3, 4 and 6, where the filled and empty levels at that k-point, which may be a defect's, lie within 0.5 eV, and the levels there are smeared by 0.05 eV. A mode's diffusivity sums its couplings to the others by the heat flux, and we gave that sum's delta function a Gaussian's standard deviation of 2.6 to 2.7 meV, which is four spacings of the lower half of the modes. The modes have Bose–Einstein statistics, and the structure is frozen at every temperature. Anharmonicity, the long free paths of sound waves, any electrons' heat and a film's interfaces are left out.", "known_error": "It failed its check, and can read far too low. For 17 films of silicon nitride, silicon and carbon at room temperature, it gave a median 0.7 of the measured value, and 0.4 to 1.0 for eight in ten. It told them apart no better than one constant does. Hydrogenated silicon came out at a third of the measured value, and a bulk diamond-like carbon at under a tenth. Three carbon films read 0.8 to 1.5 at room temperature, and 0.4 to 0.9 at 100 K.", "numerical_tests": "In tests on ten networks' cells, more k-points moved the value at 300 K by 1% or less, and the Born charges' forces by up to 3%. Twice the atoms raised silicon's by 11%. VASP's force constants, with our own sum, agreed within about 1% in one cell.", "cautions": ["Some of these results are doubtful; see the notes after them."], "at_300_k_w_per_m_k": 1.26, "its_standard_error_over_the_cells": 0.01, "by_cell_at_300_k_w_per_m_k": {"1": 1.26, "2": 1.21, "3": 1.26, "4": 1.31, "5": 1.25, "6": 1.26}, "thermal_diffusivity_at_300_k_mm2_per_s": 0.628, "by_temperature_w_per_m_k": {"100 K": 0.383, "150 K": 0.651, "200 K": 0.887, "250 K": 1.09, "300 K": 1.26, "400 K": 1.52, "500 K": 1.71, "600 K": 1.85}, "notes_on_the_results": {"cautions": ["In every cell, halving or doubling the Gaussian changes the value at 100 K by 13 to 24%.", "Cell 5: It had an imaginary mode of 20.6 cm⁻¹ at Γ, and was pushed along that and relaxed again."]}}, "minimum_thermal_conductivity": {"method": "Cahill and Pohl's formula, for comparison, with the speeds of sound from Voigt's averages of VASP's r²SCAN+rVV10 elastic constants. For those a learned potential proposed how the ions follow a strain.", "known_error": "For 17 films, the value at 300 K was a median 0.75 of the measured one, and 0.55 to 1.5 for eight in ten. It told them apart no better than one constant does.", "longitudinal_and_transverse_speeds_km_per_s": [12.1, 6.45], "at_300_k_w_per_m_k": 2.1, "at_high_temperature_w_per_m_k": 4.7}, "thermodynamics": {"method": "Our harmonic sums over the same r²SCAN+rVV10 modes of our DFT code, at constant volume.", "known_error": "They weren't checked against measurements. They leave out anharmonicity, expansion, the glass transition and the configurational entropy.", "heat_capacity_j_per_g_k": {"100 K": 0.154, "150 K": 0.322, "200 K": 0.509, "250 K": 0.711, "300 K": 0.923, "400 K": 1.34, "500 K": 1.71, "600 K": 2.01}, "vibrational_entropy_at_300_k_j_per_k_and_mole_of_atoms": 3.71, "zero_point_energy_mev_per_atom": 251.0}, "vibrations": {"method": "Our sums over the same harmonic r²SCAN+rVV10 modes and Allen–Feldman diffusivities of our DFT code, with the cells pooled. A participation ratio is 1 where all atoms share a mode's energy equally.", "known_error": "They weren't checked against measurements. In four cells of various glasses, VASP's wavenumbers agreed within about 5 cm⁻¹ (root mean square). So small a cell describes the lowest band poorly, and overstates a localised mode's participation ratio.", "columns": ["per cent of the modes", "their mean diffusivity in mm²/s", "per cent of the conductivity at 300 K", "their mean participation ratio at Γ", "per cent of the infrared intensity at Γ, by the Born charges of cells 1, 2 and 5"], "by_wavenumber_per_cm": {"0 to 200": [2.3, 1.571, 22.4, 0.25, 0.1], "200 to 400": [7.8, 0.831, 35.4, 0.33, 1.4], "400 to 600": [9.7, 0.594, 23.9, 0.37, 3.5], "600 to 800": [8.1, 0.438, 10.1, 0.32, 6.9], "800 to 1000": [9.0, 0.271, 4.1, 0.32, 8.9], "1000 to 1200": [12.7, 0.201, 2.4, 0.34, 10.4], "1200 to 1400": [19.6, 0.149, 1.5, 0.31, 18.0], "1400 to 1600": [12.5, 0.067, 0.2, 0.16, 13.7], "1600 to 1800": [1.8, 0.009, 0.0, 0.03, 2.3], "1800 to 2000": [0.1, 0.0, 0.0, 0.02, 0.1], "2600 to 2800": [0.1, 0.0, 0.0, 0.01, 0.0], "2800 to 3000": [0.5, 0.0, 0.0, 0.01, 2.6], "3000 to 3200": [7.9, 0.005, 0.0, 0.01, 19.7], "3200 to 3400": [7.3, 0.005, 0.0, 0.02, 10.3], "3400 to 3600": [0.5, 0.001, 0.0, 0.01, 1.7]}}, "dielectric_response": {"method": "Perturbation theory in r²SCAN+rVV10 by our DFT code, on a shifted 2×2×2 mesh, with the ions' part from the harmonic modes at Γ. One soft mode can dominate that part in a cell, so these are medians over cells 1, 2 and 5.", "known_error": "These weren't checked against measurements, and defect levels in a quenched cell's gap can inflate them. In 16 cells the electronic constant was a median 7% above that of a method in VASP, and the static one 11%.", "electronic_dielectric_constant": 4.48, "static_dielectric_constant": 4.64, "mean_born_charges_e": {"C": -0.02, "H": 0.02}}, "run_times": ["r²SCAN+rVV10 relaxation, perturbation theory with a field and Allen–Feldman sums in our DFT code, 3 runs (151 atoms): 553 to 1,150 s each on 16 vCPUs (AMD EPYC).", "r²SCAN+rVV10 relaxation, perturbation theory and Allen–Feldman sums in our DFT code, 3 runs (151 atoms): 463 to 495 s each on 16 vCPUs (AMD EPYC)."]}